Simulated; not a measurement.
{"formula": "TlI", "space_group": "Pm-3m", "property": "the optical frequencies, with the atoms that move in each", "method": {"name": "lattice dynamics at Γ, starting from the crystal as relaxed in BEEF-vdW", "program": "VASP 6.6.1", "run_in": "BEEF-vdW", "as_run": ["VASP calculated the vibrations at Γ from displacements in BEEF-vdW, for the relaxed crystal."], "by_quantity": ["highest phonon at Γ without LO–TO splitting: BEEF-vdW; too near zero to be told from an imaginary frequency"], "in_general": "The harmonic frequencies at the zone centre of the primitive cell are calculated in the ground state's own method and magnetic order, for a metal or an insulator. They leave out the longitudinal shift, anharmonicity and the rest of the zone, so they can't show that a crystal is stable. Against 15 or more crystals' measurements, r²SCAN's and HSE06's highest frequency was typically 2 or 3% off, more if soft. Our DFT code gives the force constants, or VASP the forces on displaced atoms, from which our own scripts take them. The scripts impose the crystal's symmetry and the acoustic sum rule, and find the modes."}, "notes": ["VASP calculated the vibrations at Γ from displacements in BEEF-vdW, for the relaxed crystal."], "structure": {"cell": {"a": 4.357}, "sites": [["Tl", "1a", 0, 0, 0], ["I", "1b", 0.5, 0.5, 0.5]], "relaxed_in": "BEEF-vdW", "starting_structure": "a calculated one from the Materials Project"}, "values": {"lowest_optical_vibration_at_Γ_in_cm⁻¹": 20, "highest_vibration_at_Γ_without_the_longitudinal_shift_in_cm⁻¹": 20}, "notes_on_the_results": {"notes": ["Optical vibrations at Γ in cm⁻¹: 20 (×3). Its kinetic energy is 62% I and 38% Tl. In a polar crystal these are the transverse frequencies.", "Each element's frequency in cm⁻¹, if one of its atoms moved in every primitive cell, all in step, with the other atoms held, as a root mean square over sites and directions: Tl 12 and I 16. The root mean square of all the frequencies at Γ, with the three acoustic ones as zero, is 14 cm⁻¹."]}, "run_times": {"this_calculation": ["VASP, BEEF-vdW forces in one displaced cell for Γ phonons, 2 runs (2 atoms, 256 k-points): 30 to 34 s each on 16 vCPUs."]}}